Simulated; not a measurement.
{"material": "amorphous SiO₂/largely crystalline HfO₂ with an oxide layer of 50% Tb and 50% W", "family": "dipole layers between amorphous silica and largely crystalline hafnia", "design": {"dopant": "W", "codopant": "Tb", "share": 50}, "added_cations_1e14_per_cm2": {"Tb": 3.63, "W": 3.63}, "method": "Learned potentials made this structure. NEP89 quenched the two films, and PET-MAD relaxed them, and then, with every mass set to 25 u, melted the middle of the stack at 5000 K, held it at 3200 K for 4.5 ps, cooled it to 1400 K in 9 ps and then to 100 K, and relaxed it. r²SCAN in our DFT code at 500 eV (PAW, Γ point, dipole correction) then relaxed it for up to 12 steps, towards 0.12 eV/Å. Atoms tagged 0 stayed where the potentials put them, and those tagged 2 moved as one body. The undoped stacks' and crystalline oxides' values were calculated beforehand in our DFT code, with the same PAW files. A threshold shift is the vacuum step of a blank, which is the same stack with a layer of HfO₂, less this stack's. The learned potential is poor for open 4f shells, so it melted Y in place of Tb, and only the DFT relaxation tells the two apart. There Tb is trivalent, with its 4f electrons held in the core, so their levels are left out of the gap.", "check_against_measurements": "This method missed its check: for six elements, differences between mean shifts were 0.32 V off, where 0.25 was allowed and predicting no change gives 0.44. That supports a large change's direction, and not its size. The other quantities are unchecked. No measured shift was compared for Tb. No measured shift was compared for W.", "limits": "There is no silicon channel, gate metal or fixed charge, and the layer was put at the interface by hand. The potentials have no explicit long-range electrostatics. PET-MAD's energies favour large dipoles more than r²SCAN's do, so it probably exaggerates differences between layers. The slab's free faces can set its gap. The melt's height is fixed by an assumed volume for each oxide, which the added thickness mostly repeats.", "note": "This is one small glass. Its step scatters from glass to glass by 0.6 to 1.2 V, depending on the layer, so only the mean of many is a prediction. A state's shares are as our DFT code divides it among the atoms, and another division would give other shares.", "caution": "Some of these results are doubtful; see the notes after them.", "zero_of_the_shifts": "The blank only adds HfO₂ to HfO₂, which should shift nothing, yet its vacuum step lies 0.26 ± 0.05 V from that of the stack with no layer, for an unknown cause. So the zero of these shifts is unsure by about that much, and those from the blank were mostly more negative than the measured ones. This layer's mean shift is negative from the blank and positive from the stack with no layer, so the calculation doesn't show which way it moves a threshold.", "threshold_shift_of_all_cells_V": {"mean": -0.208, "standard_error": 0.063, "cells": 125, "mean_from_the_stack_with_no_layer": 0.048}, "r2SCAN": {"vacuum_step_hafnia_less_silica_eV": -0.971, "slab_gap_eV": 3.458, "highest_filled_state_shares": {"Si": 0.0, "O": 0.96, "Hf": 0.04, "W": 0.0, "Tb": 0.0}, "lowest_empty_state_shares": {"Si": 0.0, "O": 0.4, "Hf": 0.06, "W": 0.52, "Tb": 0.02}, "threshold_shift_V": -0.808, "largest_force_left_eV_per_angstrom": 0.498, "dopants": {"Tb": {"effective_coordination_number": 5.51, "oxygen_bond_angstrom": 2.287, "share_of_its_oxygens_on_Si": 0.18, "share_of_its_oxygens_on_Hf": 0.64}, "W": {"effective_coordination_number": 4.31, "oxygen_bond_angstrom": 1.812, "share_of_its_oxygens_on_Si": 0.11, "share_of_its_oxygens_on_Hf": 0.61}}, "Si_O_Si_bridges": 45, "oxygens_on_one_Si": 6, "O_O_bonds": 0}, "structure_from_the_learned_potentials": {"cell_angstrom": [10.5, 10.5, 30.0], "elements": "Si O O Si O O O O O O O O O O Si O O O O Si O Si O Si O O O Si O O Si O Si Si O O O O O Si O O Si Si Si Si Si O O O O O O Si Si O O O Si Si Si Si O O O O O O Si Si O O O O O Hf O O Hf Hf O O O Hf Hf O Hf O Hf O O Hf O O O O O O O O O O Hf Hf O Hf O Hf Hf Hf O O Hf O O O O O O O O Hf O O O O O O Hf O O Hf O Hf Hf O Hf O Hf Hf Hf O O O O W O O W O O O O O O O O W O O Tb O O Tb W Tb O O O Tb", "tags": "01100000110010110111111101010010011001101110101111100110110000110000011012222112121222122211122222122121112111112111221112112121122211112221212211111111111111111111111111", "positions_angstrom": [[5.218, 5.362, 7.965], [0.958, 6.252, 12.014], [8.417, 3.802, 9.305], [4.324, 3.213, 6.076], [1.137, 1.319, 5.891], [6.629, 0.207, 6.094], [0.399, 10.289, 8.046], [4.559, 6.758, 7.406], [3.064, 4.444, 9.879], [2.89, 0.922, 12.766], [2.836, 3.386, 5.434], [2.194, 7.564, 6.622], [0.824, 8.15, 9.934], [7.838, 1.337, 8.211], [1.876, 3.468, 9.315], [9.518, 6.207, 10.039], [4.456, 1.588, 6.204], [9.03, 9.255, 9.756], [4.83, 8.406, 12.73], [9.867, 1.223, 11.572], [5.432, 5.216, 9.564], [4.334, 9.837, 9.359], [3.295, 0.117, 10.317], [8.847, 3.567, 13.452], [0.028, 6.51, 5.473], [8.855, 0.056, 12.082], [10.154, 7.907, 7.627], [0.127, 7.04, 10.939], [5.563, 3.87, 5.2], [4.366, 4.037, 7.498], [2.282, 0.957, 11.217], [4.326, 9.26, 6.253], [7.028, 4.199, 5.901], [9.596, 4.898, 9.088], [9.662, 7.969, 11.981], [3.38, 8.829, 8.618], [7.637, 2.713, 6.11], [5.332, 8.827, 10.109], [5.81, 2.397, 13.019], [1.472, 2.885, 6.17], [4.928, 4.722, 12.1], [7.24, 8.593, 11.78], [5.722, 9.12, 11.635], [0.607, 7.782, 6.303], [4.536, 4.277, 10.566], [0.201, 0.11, 6.424], [8.687, 9.116, 11.354], [7.463, 4.298, 12.943], [0.793, 0.426, 11.634], [9.652, 2.558, 12.441], [5.607, 0.243, 11.689], [1.792, 2.91, 7.762], [9.182, 0.542, 6.113], [5.87, 4.034, 13.281], [8.264, 2.208, 9.5], [9.522, 5.233, 7.523], [7.257, 1.992, 10.736], [1.955, 2.287, 10.41], [10.381, 8.952, 8.859], [7.81, 1.194, 6.609], [5.103, 0.162, 6.646], [3.623, 8.076, 7.192], [0.512, 4.269, 9.499], [9.671, 1.604, 10.016], [5.194, 0.178, 8.254], [0.514, 9.245, 5.589], [6.644, 5.122, 7.196], [0.252, 3.848, 5.697], [9.777, 5.136, 5.936], [5.865, 1.797, 11.506], [4.81, 2.65, 10.591], [8.309, 4.967, 5.214], [7.851, 1.88, 20.35], [5.443, 8.526, 22.976], [5.444, 5.807, 22.791], [1.946, 7.062, 24.373], [1.946, 5.808, 22.791], [7.038, 4.295, 21.08], [8.647, 8.601, 17.154], [5.441, 1.806, 24.365], [7.361, 9.666, 21.151], [3.691, 0.513, 24.729], [3.358, 1.507, 20.416], [7.192, 9.644, 23.262], [0.194, 4.399, 23.279], [1.94, 3.281, 22.983], [5.081, 7.629, 17.824], [7.19, 2.953, 24.799], [8.94, 1.806, 24.367], [8.943, 3.284, 22.986], [6.037, 7.637, 19.625], [1.337, 3.338, 17.454], [6.439, 10.364, 14.335], [7.192, 8.208, 24.795], [1.936, 0.558, 22.778], [8.947, 5.812, 22.797], [8.94, 0.559, 22.778], [1.945, 8.528, 22.975], [0.256, 9.651, 21.164], [0.191, 2.953, 24.8], [5.441, 0.555, 22.777], [7.261, 4.655, 16.863], [3.693, 4.396, 23.272], [1.883, 8.668, 20.35], [10.394, 1.986, 17.584], [5.498, 9.415, 20.397], [3.695, 8.21, 24.794], [1.864, 5.508, 20.251], [8.943, 3.522, 20.569], [0.611, 0.191, 17.375], [3.313, 6.905, 20.358], [10.356, 1.801, 20.656], [5.444, 7.06, 24.374], [5.905, 2.005, 16.182], [0.365, 4.254, 21.223], [4.368, 6.76, 15.914], [7.19, 0.512, 24.734], [3.696, 5.765, 24.746], [3.645, 4.272, 21.147], [1.874, 10.08, 18.86], [5.676, 0.668, 19.584], [3.694, 9.644, 23.258], [8.946, 6.787, 15.872], [10.352, 9.106, 16.375], [7.194, 5.765, 24.752], [3.656, 9.434, 21.181], [8.944, 8.531, 22.984], [9.364, 9.924, 18.655], [9.046, 0.172, 20.506], [5.444, 3.28, 22.98], [0.201, 5.766, 24.755], [1.94, 1.806, 24.366], [1.058, 0.66, 15.172], [1.702, 2.366, 21.044], [3.783, 0.891, 18.572], [8.068, 0.199, 16.44], [0.195, 9.646, 23.26], [0.188, 0.511, 24.735], [8.946, 7.063, 24.38], [5.218, 4.012, 16.84], [7.193, 4.398, 23.277], [4.8, 2.784, 18.415], [3.691, 2.954, 24.795], [0.198, 8.209, 24.793], [1.552, 6.577, 15.432], [2.7, 6.192, 16.68], [6.572, 8.31, 16.64], [1.391, 8.842, 13.634], [2.181, 10.305, 14.126], [9.059, 4.441, 18.88], [0.743, 7.084, 20.187], [4.972, 5.574, 18.211], [8.319, 2.423, 14.588], [3.53, 9.803, 15.18], [2.423, 1.57, 17.235], [8.7, 6.934, 18.327], [10.287, 4.544, 16.622], [8.836, 5.437, 17.23], [3.143, 4.304, 16.441], [1.784, 3.409, 19.36], [5.237, 5.803, 20.513], [2.929, 7.641, 17.737], [9.812, 4.702, 13.943], [5.596, 2.457, 20.647], [7.174, 1.163, 15.288], [10.463, 6.712, 13.923], [5.447, 4.342, 14.781], [1.714, 5.478, 18.128], [4.522, 9.45, 18.458], [5.253, 8.482, 14.752]]}, "structure_after_r2SCAN": {"cell_angstrom": [10.5, 10.5, 30.0], "elements": "Si O O Si O O O O O O O O O O Si O O O O Si O Si O Si O O O Si O O Si O Si Si O O O O O Si O O Si Si Si Si Si O O O O O O Si Si O O O Si Si Si Si O O O O O O Si Si O O O O O Hf O O Hf Hf O O O Hf Hf O Hf O Hf O O Hf O O O O O O O O O O Hf Hf O Hf O Hf Hf Hf O O Hf O O O O O O O O Hf O O O O O O Hf O O Hf O Hf Hf O Hf O Hf Hf Hf O O O O W O O W O O O O O O O O W O O Tb O O Tb W Tb O O O Tb", "tags": "01100000110010110111111101010010011001101110101111100110110000110000011012222112121222122211122222122121112111112111221112112121122211112221212211111111111111111111111111", "positions_angstrom": [[5.218, 5.362, 7.965], [1.194, 6.34, 11.886], [8.509, 3.787, 9.284], [4.324, 3.213, 6.076], [1.137, 1.319, 5.891], [6.629, 0.207, 6.094], [0.399, 10.289, 8.046], [4.559, 6.758, 7.406], [3.118, 4.52, 9.856], [3.266, 1.026, 12.673], [2.836, 3.386, 5.434], [2.194, 7.564, 6.622], [0.864, 8.205, 9.911], [7.838, 1.337, 8.211], [1.947, 3.502, 9.304], [9.591, 6.221, 10.041], [4.456, 1.588, 6.204], [9.028, 9.222, 9.779], [4.886, 8.724, 12.791], [10.021, 1.272, 11.566], [5.486, 5.288, 9.549], [4.356, 9.826, 9.348], [3.344, 0.114, 10.3], [8.992, 3.756, 13.288], [0.028, 6.51, 5.473], [9.032, 0.081, 12.076], [10.154, 7.907, 7.627], [0.216, 7.067, 10.911], [5.563, 3.87, 5.2], [4.366, 4.037, 7.498], [2.445, 1.03, 11.245], [4.326, 9.26, 6.253], [7.028, 4.199, 5.901], [9.657, 4.908, 9.086], [9.76, 7.97, 11.996], [3.38, 8.829, 8.618], [7.637, 2.713, 6.11], [5.404, 8.861, 10.112], [5.938, 2.573, 12.986], [1.472, 2.885, 6.17], [5.015, 4.862, 12.068], [7.296, 8.72, 11.924], [5.772, 9.276, 11.608], [0.607, 7.782, 6.303], [4.588, 4.377, 10.558], [0.201, 0.11, 6.424], [8.792, 9.14, 11.401], [7.648, 4.418, 12.613], [0.966, 0.548, 11.692], [9.772, 2.628, 12.396], [5.722, 0.378, 11.599], [1.792, 2.91, 7.762], [9.182, 0.542, 6.113], [6.104, 4.219, 13.136], [8.354, 2.197, 9.486], [9.522, 5.233, 7.523], [7.385, 2.051, 10.75], [2.106, 2.336, 10.395], [10.381, 8.952, 8.859], [7.81, 1.194, 6.609], [5.103, 0.162, 6.646], [3.623, 8.076, 7.192], [0.582, 4.3, 9.494], [9.763, 1.577, 9.994], [5.194, 0.178, 8.254], [0.514, 9.245, 5.589], [6.644, 5.122, 7.196], [0.252, 3.848, 5.697], [9.777, 5.136, 5.936], [5.975, 1.933, 11.484], [4.923, 2.771, 10.565], [8.309, 4.967, 5.214], [8.607, 2.759, 20.208], [6.19, 9.442, 22.787], [6.191, 6.723, 22.602], [2.693, 7.978, 24.184], [2.692, 6.724, 22.602], [7.82, 5.19, 20.877], [9.221, 9.395, 17.13], [6.188, 2.722, 24.176], [8.085, 10.545, 20.97], [4.438, 1.429, 24.54], [4.09, 2.379, 20.044], [7.939, 10.56, 23.073], [0.94, 5.315, 23.09], [2.687, 4.197, 22.794], [5.655, 8.453, 17.628], [7.936, 3.87, 24.61], [9.686, 2.722, 24.178], [9.689, 4.201, 22.797], [6.737, 8.493, 19.372], [1.888, 4.068, 17.304], [6.975, 10.683, 14.255], [7.938, 9.124, 24.606], [2.683, 1.474, 22.589], [9.693, 6.728, 22.609], [9.686, 1.475, 22.59], [2.691, 9.444, 22.786], [0.982, 10.565, 21.0], [0.937, 3.869, 24.612], [6.188, 1.471, 22.588], [7.887, 5.329, 16.737], [4.439, 5.312, 23.083], [2.603, 9.539, 20.238], [11.027, 2.629, 17.246], [6.222, 10.267, 20.178], [4.441, 9.126, 24.605], [2.566, 6.393, 20.015], [9.721, 4.391, 20.374], [1.312, 0.841, 17.181], [4.029, 7.799, 20.081], [11.135, 2.7, 20.452], [6.19, 7.976, 24.185], [5.868, 2.164, 16.196], [1.098, 5.171, 21.037], [5.201, 7.056, 15.796], [7.936, 1.428, 24.545], [4.443, 6.681, 24.557], [4.329, 5.134, 20.956], [2.506, 10.715, 18.646], [6.482, 1.499, 19.364], [4.44, 10.561, 23.069], [9.411, 7.384, 15.567], [10.819, 9.845, 16.229], [7.94, 6.681, 24.563], [4.407, 10.335, 21.005], [9.69, 9.447, 22.795], [9.982, 10.676, 18.548], [9.776, 1.056, 20.354], [6.19, 4.196, 22.791], [0.948, 6.682, 24.566], [2.686, 2.722, 24.177], [2.238, 0.774, 15.27], [2.514, 3.253, 20.822], [4.688, 1.809, 18.179], [8.323, 0.798, 16.529], [0.941, 10.562, 23.071], [0.935, 1.428, 24.546], [9.692, 7.979, 24.191], [5.815, 4.9, 16.711], [7.939, 5.315, 23.088], [5.697, 3.693, 18.289], [4.437, 3.87, 24.606], [0.944, 9.125, 24.605], [2.331, 7.014, 15.084], [3.356, 6.847, 16.468], [7.216, 8.882, 16.479], [2.063, 9.052, 13.668], [3.149, 10.305, 14.124], [9.956, 5.093, 18.57], [1.448, 7.958, 20.056], [5.53, 6.395, 18.127], [8.382, 2.818, 14.542], [4.534, 9.777, 15.142], [3.061, 2.402, 17.175], [9.443, 7.602, 18.086], [10.971, 5.361, 16.222], [9.488, 6.138, 16.98], [3.738, 4.935, 16.413], [2.455, 4.316, 19.151], [5.987, 6.646, 20.319], [3.61, 8.466, 17.221], [9.956, 4.894, 13.756], [6.361, 3.28, 20.491], [7.314, 1.543, 15.32], [10.967, 6.769, 13.908], [5.956, 4.674, 14.644], [2.279, 6.389, 17.899], [5.205, 10.294, 18.274], [6.285, 8.505, 14.443]]}, "notes_on_the_results": {"known_limit": "Where our DFT code holds a lanthanide's 4f shell in the core, it uses pslibrary's PAW files with an added f projector. That projector was set by agreement with VASP, so a repeat in VASP isn't wholly independent. "}, "run_times": ["melt and quench of 2 cells with the learned potential PET-MAD, 64 runs (170 atoms): 2,822 to 5,839 s each on 4 vCPUs (AMD EPYC, Intel Xeon).", "r²SCAN relaxation in our DFT code, 128 runs (170 atoms): 163 to 1,241 s each on 16 vCPUs (AMD EPYC, Intel Xeon).", "HSE06 single point in our DFT code, 3 runs (170 atoms): 606 to 1,069 s each on 16 vCPUs (AMD EPYC, Intel Xeon)."]}